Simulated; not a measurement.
{"formula": "FrHg3F9", "space_group": "P6/mmm", "property": "band gap", "method": {"name": "HSE06, without phonons or spin–orbit coupling, but for the values that name the coupling", "program": "dft", "known_error": "In our tests HSE06 closed several narrow gaps, of up to 0.3 eV, and an optical one of 0.75 eV. A zero can also be false where the real crystal has a lower symmetry."}, "notes": ["The calculation keeps the crystal's symmetry, so it could miss a gap that needs orbitals or charges to order, or atoms to pair.", "The remaining notes are on the crystal's structure and ground state.", "Nearly all the compounds of Fr from which the hull is built are copies of like elements' compounds, so a missing competing phase is likelier than usual."], "caution": "The crystal's structure or ground state is in some doubt; see the notes after the results.", "values": {"band_gap_eV": 0.0, "band_gap_with_spin_orbit_eV": 0.0}, "structure": {"cell": {"a": 8.227, "c": 4.306}, "sites": [["Fr", "1a", 0, 0, 0], ["Hg", "3g", 0.5, 0, 0.5], ["F", "3f", 0.5, 0, 0], ["F", "6m", 0.1966, 0.3932, 0.5]], "relaxed_in": "r²SCAN", "starting_structure": "a guess, made by putting other elements into another crystal's structure, with its cell estimated from like compounds, by learned potentials and a fit to DFT's volumes"}, "ground_state": {"method": "r²SCAN", "program": "dft", "energy_above_hull_meV_per_atom": 27, "band_gap_eV": 0.0, "band_gap_with_spin_orbit_eV": 0.0, "magnetic_order": "none"}, "notes_on_the_results": {"notes": ["When HSE06 is made self-consistent with spin–orbit coupling, there is still no gap.", "The remaining notes are on the crystal's structure and ground state.", "By the formula's charges, there are holes on its Hg or its anions, which r²SCAN may spread too far. So the real crystal may have moments or a gap, as most other salts with such holes do in our calculations."]}, "run_times": {"this_property": ["HSE06 single point with band energies (13 atoms, 112 k-points, bands at 5 k-points): 46 s on 32 vCPUs (Intel Xeon).", "r²SCAN+SOC single point with band energies (13 atoms, 128 k-points, with a search for the band edges over many further k-points): 2.4 min on 16 vCPUs (Intel Xeon).", "HSE06+SOC single point with band energies (13 atoms, 112 k-points, bands at 2 k-points): 81 min on 32 vCPUs (Intel Xeon).", "Together these used 44 vCPU-hours."]}}